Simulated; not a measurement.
{"formula": "Ba2BeUS5", "space_group": "Cmc2_1", "property": "magnetic ordering temperature, exchange couplings and magnons", "method": {"name": "r²SCAN+rVV10 fit to collinear orders' energies, with a classical Monte Carlo", "program": "The DFT code and UppASD 6.0.2", "known_error": "Our tests had too few crystals with such spins to give its error."}, "notes": ["These values belong to the calculated collinear order, which may well not be the real one, and another order would have others.", "The couplings are from the energies of collinear orders, with the relaxed crystal held. 10 runs were made, in cells of up to 36 atoms. The k-meshes have 24 to 81 points.", "The Curie–Weiss temperature is much rougher than an ordering temperature, and can have the wrong sign where couplings compete.", "With the same couplings, quantum spins S would have mean-field and Curie–Weiss temperatures (S + 1)/S times as large as these classical ones.", "The remaining notes are on the crystal's structure and ground state.", "A partly filled 5f shell has several states in r²SCAN, and a calculation can end in one that is up to 0.1 eV per atom above the lowest, with another gap and another ranking of the magnetic orders.", "The ground state's moments on uranium are the spins alone, without the orbital moments that spin–orbit coupling brings. The real moments on uranium, and their order, may be quite different, or they may vanish.", "r²SCAN puts the filled 5f levels of uranium too high and the empty ones too low, so the real gap may be much wider than r²SCAN's.", "With spin–orbit coupling a gap in r²SCAN+rVV10 is usually too narrow, so it needn't be nearer the real one than the gap without.", "r²SCAN+rVV10 can choose the wrong magnetic order, or give one to a crystal that really has none."], "caution": "Some of these results are doubtful; see the notes after them.", "values": {"neel_temperature_K": null}, "structure": {"cell": {"a": 4.083, "b": 17.353, "c": 12.922}, "sites": [["Ba", "4a", 0, 0.1158, 0], ["Ba", "4a", 0, 0.1234, 0.3534], ["Be", "4a", 0, 0.4412, 0.2778], ["U", "4a", 0, 0.1896, 0.6649], ["S", "4a", 0, 0.0377, 0.6917], ["S", "4a", 0, 0.3035, 0.0253], ["S", "4a", 0, 0.3182, 0.31], ["S", "4a", 0, 0.3402, 0.6752], ["S", "4a", 0, 0.5, 0.4125]], "relaxed_in": "r²SCAN+rVV10", "starting_structure": "a calculated one from the Alexandria database"}, "ground_state": {"method": "r²SCAN+rVV10", "program": "dft", "energy_above_hull_meV_per_atom": 40, "magnetic_order": "antiferromagnetic", "kind_of_order_is_decided_in_this_method": false}, "notes_on_the_results": {"notes": ["Because of the f moments of U, none of the figures below is given as a value.", "They are fitted to E = −Σ J e·e over pairs of unit vectors, so a positive J favours parallel spins. There are 3 couplings, out to 8.9 Å, which take in those of longer bonds. Of the couplings, 1 is too small to tell from none, and taken as none. The fit has no separate term for one bond within that reach, at 8.17 Å, so its coupling is either missing or taken in by others. The model lacks a coupling between spins two steps apart along a row of neighbours, at 8.2 Å, which no order in a merely doubled cell can show. The fit misses the energies by 0.10 meV per spin, where those energies span 16 meV per spin. The spins are U 2.0 μB, by the orders' net moments. Spin–orbit coupling is left out, and the functional describes the f moments of U badly, so what follows may be far from the truth.", "The chief couplings in meV, each with the first atom's number of such neighbours and how their spins lie: U–U +7.86 (2 at 4.08 Å, parallel), −0.11 (4 at 8.91 Å, opposed).", "All of one atom's couplings add up to: U +16.1 meV. In such a sum each counts as positive where it favours this order. In the model, parallel spins lie 0.42 meV per spin above this order, with the structure held.", "In the model this order is stable against every small turn, so no spiral, canting or other order lies lower. But the coupling that the model lacks, two steps along a row, can turn such an order into a spiral, and usually lowers the ordering temperature. So a spiral isn't ruled out for the crystal.", "In a classical Monte Carlo (UppASD) it orders at 8.2 K, against 62 K in mean field. Its couplings of over a twentieth of the strongest join the spins only into chains. The Monte Carlo's figure then rests on what little holds the order together, and on the shape of the sample that was simulated, so it isn't given as a value. Whether and where the real crystal orders would also depend on quantum fluctuations and on the anisotropy, which is left out. The Curie–Weiss temperature is +59 K for these classical spins.", "Magnons, by UppASD's linear spin-wave theory without anisotropy: their band is 32 meV wide, and the lowest branch's long waves travel at up to 1.6 km/s. Another branch, with little or no gap, reaches 1.8 km/s, by the same theory in our own scripts. The second is taken as the magnons' speed.", "The remaining notes are on the crystal's structure and ground state.", "The magnetic order is undecided, since the lowest states are too close to rank with confidence.", "The ground state's band edges weren't searched for again with spin–orbit coupling, so its gap with that may be too wide."]}, "run_times": {"this_property": ["r²SCAN+rVV10 single point, 10 runs (spin-polarised): from 32 s to 3.6 min (both of those: 36 atoms, 24 k-points) on 16 vCPUs (Intel Xeon), summing to 13 min.", "UppASD, classical Heisenberg Monte Carlo temperature scan with the model's ground state and spin waves (4 spins and 12 couplings per cell, supercells of some thousands of spins): 23 s on 16 vCPUs (AMD EPYC).", "Together these used 3.6 vCPU-hours."]}}